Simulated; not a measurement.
{"formula": "Ti3Fe20B6", "space_group": "Fm-3m", "property": "relaxed structure and formation energy", "method": {"name": "r²SCAN", "program": "dft", "known_error": "On magnetic metals in our tests, it missed measured formation enthalpies by 0.08 eV per atom and volumes by 2% on average. Its competing phases and elements may have used any of our builds. Put on one zero, their energies agreed within 0.13 meV per atom in nine of ten, but about one magnetic run in fifty ended in another state."}, "notes": ["A learned potential took the relaxation's first steps, and DFT finished it. No distortion of lower symmetry was looked for, except any that an order of spins or orbitals brings, so the crystal may be unstable against one.", "The hull is built from a list of measured and predicted phases of these elements, in the same method. Most of those were relaxed by a learned potential and then loosely by DFT, which in a few left the potential's cell as it was.", "In our tests the cohesive energies of 22 transition metals missed by 0.4 eV per atom on average, and a compound carries its elements' errors in proportion.", "The states at the Fermi level are averaged over about 0.1 eV.", "A label such as Ti1 counts that element's sites, in the structure's order.", "The formation energy is relative to ω-Ti (lower in r²SCAN than its usual form), ferromagnetic bcc Fe and α-rhombohedral B.", "Our list of phases has no other structure of this formula, so none was compared.", "r²SCAN puts the magnetic metals Cr, Fe and Co too low in energy beside many of their compounds, so one that has been made can seem unstable, most of all where that element is among its competing phases. In our tests, the formation energies of CoSb, Co₂P, Zr₂Co, HfCo₂, FeGe, FeSi and Cr₃Si lay about 0.1 to 0.2 eV per atom above measured ones, but those of Pt's alloys with Cr or Fe (CrPt₃, FePt, FePt₃ and Fe₃Pt) lay about as far below.", "r²SCAN can give a metal moments that are too large, or that the real one lacks, and can choose the wrong order."], "structure": {"cell": {"a": 10.73}, "sites": [["Ti", "4a", 0, 0, 0], ["Ti", "8c", 0.25, 0.25, 0.25], ["Fe", "32f", 0.3845, 0.3845, 0.3845], ["Fe", "48h", 0, 0.1738, 0.1738], ["B", "24e", 0.2704, 0, 0]], "relaxed_in": "r²SCAN", "before_relaxation": {"source": "a guess, made by putting other elements into a known structure and scaling its cell", "space_group": "Fm-3m", "cell": {"a": 10.609}, "sites": [["Ti", "4a", 0, 0, 0], ["Ti", "8c", 0.25, 0.25, 0.25], ["Fe", "32f", 0.3826, 0.3826, 0.3826], ["Fe", "48h", 0, 0.1709, 0.1709], ["B", "24e", 0.2717, 0, 0]]}}, "values": {"formation_energy_eV_per_atom": -0.234, "energy_above_hull_meV_per_atom": 112, "cohesive_energy_eV_per_atom": 5.22, "band_gap_eV": 0.0, "states_at_fermi_level_per_eV_per_atom": 0.66, "unenhanced_sommerfeld_coefficient_mJ_per_K2_per_mol_of_atoms": 1.54, "density_g_per_cm3": 7.13, "volume_Å3_per_atom": 10.65, "magnetic_order": "ferrimagnetic", "kind_of_order_is_decided_in_this_method": true, "net_moment_μB_per_formula_unit": 43.42, "dimensions_of_bonding": 3, "is_polar": false, "nearest_neighbours_Å": {"Fe–B": 2.13, "Ti–Fe": 2.5}, "neighbours": {"Ti1": "12 Fe at 2.64 Å and 6 B at 2.90 Å", "Ti2": "16 Fe (4 at 2.50 and 12 at 2.92 Å)", "Fe1": "3 B at 2.14 Å, 9 Fe (3 at 2.48 and 6 at 2.65 Å) and 1 Ti at 2.50 Å", "Fe2": "2 B at 2.13 Å, 9 Fe (1 at 2.31, 4 at 2.64 and 4 at 2.65 Å) and 3 Ti (1 at 2.64 and 2 at 2.92 Å)", "B": "8 Fe (4 at 2.13 and 4 at 2.14 Å) and 1 Ti at 2.90 Å"}, "lowest_mixture_of_other_formulas": [{"formula": "Fe", "share_of_atoms": 0.69}, {"formula": "TiB2", "space_group": "P6/mmm", "share_of_atoms": 0.31, "formation_energy_eV_per_atom": -1.115, "structure_is_from": "the Materials Project"}], "energy_above_that_mixture_meV_per_atom": 112}, "run_times": {"relaxation_and_ground_state": ["The learned potential PET-OMat, first guess at the structure, which DFT may not use (29 atoms): 11 s on 4 vCPUs (AMD EPYC).", "r²SCAN single point (29 atoms, 3×3×3 k-mesh, spin-polarised): 61 s on 4 vCPUs (Intel Xeon).", "r²SCAN single point (29 atoms, 5×5×5 k-mesh, spin-polarised, light settings): 34 s on 16 vCPUs (Intel Xeon).", "r²SCAN relaxation, 4 runs (29 atoms, spin-polarised): from 22 s (5×5×5 k-mesh, 6 steps) to 4.8 min (5×5×5 k-mesh, 15 steps) on 16 vCPUs (Intel Xeon), summing to 7.4 min.", "r²SCAN single point (29 atoms, 5×5×5 k-mesh, light settings): 19 s on 4 vCPUs (Intel Xeon).", "r²SCAN single point, 87 runs (spin-polarised): from 9 s to 15 min (both of those: 29 atoms, 5×5×5 k-mesh, light settings) on 16 vCPUs, summing to 2.3 h.", "r²SCAN single point with band energies (29 atoms, 7×7×7 k-mesh, bands at 47 k-points, spin-polarised): 63 s on 16 vCPUs (Intel Xeon).", "Together these used 40 vCPU-hours."]}}